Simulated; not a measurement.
{"formula": "Hf3ZrZn4", "space_group": "P4/mmm", "property": "electric field gradients and quadrupole couplings", "method": {"name": "r²SCAN", "program": "dft", "known_error": "In our tests on 74 crystals, 83 quadrupole couplings of various elements lay typically 10% from the measured ones, and within 25% four times in five, though small ones can be far off."}, "notes": ["The gradients are for atoms at rest. Vzz is the tensor's principal value of largest size. A coupling is the size of eQVzz/h, for the isotope's tabulated quadrupole moment Q (Stone, IAEA, INDC(NDS)-0833, 2021). A site's number counts its element's sites in the structure's order.", "Spin–orbit coupling is left out, which can move the gradients at and beside Hf. In our tests it moved some heavy elements' by next to nothing, and Bi's in Bi₂Se₃ by over half."], "caution": "Some of these results are doubtful; see the notes after them.", "values": {"sites": {"Hf1": {"Vzz_1e21_V_per_m2": -0.32, "asymmetry": 0.0, "isotope": "177Hf", "quadrupole_coupling_size_MHz": 25.8, "highest_NQR_line_MHz": 5.53}, "Hf2": {"Vzz_1e21_V_per_m2": 0.98, "asymmetry": 0.0, "isotope": "177Hf", "quadrupole_coupling_size_MHz": 80.1, "highest_NQR_line_MHz": 17.2}, "Zr": {"Vzz_1e21_V_per_m2": -0.71, "asymmetry": 0.0, "isotope": "91Zr", "quadrupole_coupling_size_MHz": 3.01, "highest_NQR_line_MHz": 0.902}, "Zn1": {"Vzz_1e21_V_per_m2": -0.03}, "Zn2": {"Vzz_1e21_V_per_m2": 0.08, "asymmetry": 0.0, "Vzz_axis": "along c", "isotope": "67Zn", "quadrupole_coupling_size_MHz": 0.222, "highest_NQR_line_MHz": 0.067}}}, "structure": {"cell": {"a": 3.287, "c": 13.178}, "sites": [["Hf", "1a", 0, 0, 0], ["Hf", "2g", 0, 0, 0.2482], ["Zr", "1b", 0, 0, 0.5], ["Zn", "2h", 0.5, 0.5, 0.1242], ["Zn", "2h", 0.5, 0.5, 0.3706]], "relaxed_in": "r²SCAN", "starting_structure": "a calculated one from the Alexandria database"}, "ground_state": {"method": "r²SCAN", "program": "dft", "energy_above_hull_meV_per_atom": 20, "magnetic_order": "none"}, "notes_on_the_results": {"notes": ["At Hf1, Hf2 and Zr, a coarser mesh of k-points may change the gradient by up to a quarter, or by 0.04 × 10²¹ V/m² where it is small.", "At Zn1 the asymmetry comes out as 0.00, with Vzz along c, and 67Zn's coupling and highest NQR line as 0.102 and 0.03 MHz. Only Vzz is given as a value, and it shows only that the gradient is near zero, since in a metal so small a one may be mostly the k-mesh's noise."]}, "run_times": {"this_property": ["r²SCAN single point with electric field gradients (8 atoms, 2,704 k-points): 21 s on 16 vCPUs (AMD EPYC).", "r²SCAN single point with electric field gradients (8 atoms, 1,350 k-points): 40 s on 4 vCPUs (AMD EPYC).", "Together these used 8.3 vCPU-minutes."]}}